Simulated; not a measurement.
{"series": "on hydroxylated α-Al₂O₃(0001), with 15.3 bridging OH per nm²: first MCl₅ binds at O–H and loses Cl as HCl; and in this step the grafted group loses Cl as HCl to another O–H", "what_changes": "the central atom M", "about": "These values are gathered from the members' own records, and the series may have further members that aren't given here. A pair of members is compared in the methods that have both. The methods disagree on it if two put it in opposite orders, each by more than any stated margin, and it's otherwise too close to tell if one is within that margin. Signs are counted likewise. A percentage is null where the mean size is within the margin. Agreement between methods doesn't show that they're right.", "quantities": [{"quantity": "the barrier from the lowest earlier minimum on the surface to the saddle, in eV", "methods_and_checks": ["Plane-wave PAW DFT on slabs in the DFT code, with no zero-point terms. A learned potential proposed the structures, r²SCAN+rVV10 converged them, and any other method is a single point on those. This sort of step missed our check against measurements. Against 4 measured apparent activation energies, of silanes with silica's OH and of water with Al–CH₃, with zero-point terms added, r²SCAN+rVV10 was off by 0.27 eV on average (31% of their mean size), and too low in 2. On the same structures the error was 0.26 eV (30%) in HSE06-D3(BJ), 0.28 eV (33%) in rev-vdW-DF2, 0.48 eV (56%) in RPBE. Of 5 differences over 0.3 eV between those cases, r²SCAN+rVV10 had the right sign in 3, and was off by 0.45 eV (55%) on average. One reference was measured in supercritical CO₂, and one is our slope through two measured rates. No barrier of a metal precursor, or on a nitride, was checked. As a rough test of energies, one molecule's ligand exchanges in r²SCAN+rVV10 released this share of a whole cycle's measured heat, which includes the film's condensation: 72% for Al₂O₃. RPBE has no dispersion term, so can put a state that dispersion binds, as it does a large adsorbed molecule, far too high. The methods' agreement is therefore also counted without it."], "members": [{"member": "Mo", "note": "Its own record lists a doubt.", "r²SCAN+rVV10": 0.89, "HSE06-D3(BJ)": 1.1, "rev-vdW-DF2": 0.85, "RPBE": 1.28}, {"member": "Ta", "note": "Its own record lists a doubt. Its path starts with a bond already parted, so its barrier may be only a later part's.", "r²SCAN+rVV10": 0.62, "HSE06-D3(BJ)": 0.66, "rev-vdW-DF2": 0.58, "RPBE": 0.45, "ωB97M-V": 0.76}, {"member": "W", "r²SCAN+rVV10": 0.59, "HSE06-D3(BJ)": 0.74, "rev-vdW-DF2": 0.57, "RPBE": 1.05}], "agreement": {"margin": 0.03, "all methods but RPBE": {"on_each_member's_sign": {"agree": 3, "disagree": 0}, "on_each_pair's_order": {"agree": 2, "disagree": 0, "too_close_to_tell": 1}}, "all methods": {"on_each_member's_sign": {"agree": 3, "disagree": 0}, "on_each_pair's_order": {"agree": 2, "disagree": 0, "too_close_to_tell": 1}}, "HSE06-D3(BJ) against r²SCAN+rVV10": {"on_each_member's_sign": {"agree": 3, "disagree": 0}, "on_each_pair's_order": {"agree": 2, "disagree": 0, "too_close_to_tell": 1}, "mean_difference": 0.133, "mean_absolute_difference_as_percent_of_the_mean_size": 19.0, "mean_absolute_difference_in_changes_between_members_as_percent_of_their_mean_size": 56.7}, "rev-vdW-DF2 against r²SCAN+rVV10": {"on_each_member's_sign": {"agree": 3, "disagree": 0}, "on_each_pair's_order": {"agree": 2, "disagree": 0, "too_close_to_tell": 1}, "mean_difference": -0.0333, "mean_absolute_difference_as_percent_of_the_mean_size": 4.8, "mean_absolute_difference_in_changes_between_members_as_percent_of_their_mean_size": 6.7}, "RPBE against r²SCAN+rVV10": {"on_each_member's_sign": {"agree": 3, "disagree": 0}, "on_each_pair's_order": {"agree": 2, "disagree": 0, "too_close_to_tell": 1}, "mean_difference": 0.227, "mean_absolute_difference_as_percent_of_the_mean_size": 48.6, "mean_absolute_difference_in_changes_between_members_as_percent_of_their_mean_size": 210.0}}}, {"quantity": "the largest rise on the whole way from the reactants to the products, any desorption included, in eV", "methods_and_checks": ["Plane-wave PAW DFT on slabs in the DFT code, with no zero-point terms. A learned potential proposed the structures, r²SCAN+rVV10 converged them, and any other method is a single point on those. This sort of step missed our check against measurements. Against 4 measured apparent activation energies, of silanes with silica's OH and of water with Al–CH₃, with zero-point terms added, r²SCAN+rVV10 was off by 0.27 eV on average (31% of their mean size), and too low in 2. On the same structures the error was 0.26 eV (30%) in HSE06-D3(BJ), 0.28 eV (33%) in rev-vdW-DF2, 0.48 eV (56%) in RPBE. Of 5 differences over 0.3 eV between those cases, r²SCAN+rVV10 had the right sign in 3, and was off by 0.45 eV (55%) on average. One reference was measured in supercritical CO₂, and one is our slope through two measured rates. No barrier of a metal precursor, or on a nitride, was checked. As a rough test of energies, one molecule's ligand exchanges in r²SCAN+rVV10 released this share of a whole cycle's measured heat, which includes the film's condensation: 72% for Al₂O₃. RPBE has no dispersion term, so can put a state that dispersion binds, as it does a large adsorbed molecule, far too high. The methods' agreement is therefore also counted without it."], "members": [{"member": "Mo", "note": "Its own record lists a doubt.", "r²SCAN+rVV10": 0.89, "HSE06-D3(BJ)": 1.1, "rev-vdW-DF2": 0.85, "RPBE": 1.28}, {"member": "Ta", "note": "Its own record lists a doubt. Its path starts with a bond already parted, so its barrier may be only a later part's.", "r²SCAN+rVV10": 0.78, "HSE06-D3(BJ)": 0.79, "rev-vdW-DF2": 0.69, "RPBE": 0.45, "ωB97M-V": 0.79}, {"member": "W", "r²SCAN+rVV10": 0.59, "HSE06-D3(BJ)": 0.74, "rev-vdW-DF2": 0.57, "RPBE": 1.05}], "agreement": {"margin": 0.03, "all methods but RPBE": {"on_each_member's_sign": {"agree": 3, "disagree": 0}, "on_each_pair's_order": {"agree": 3, "disagree": 0}}, "all methods": {"on_each_member's_sign": {"agree": 3, "disagree": 0}, "on_each_pair's_order": {"agree": 2, "disagree": 1}}, "HSE06-D3(BJ) against r²SCAN+rVV10": {"on_each_member's_sign": {"agree": 3, "disagree": 0}, "on_each_pair's_order": {"agree": 3, "disagree": 0}, "mean_difference": 0.123, "mean_absolute_difference_as_percent_of_the_mean_size": 16.4, "mean_absolute_difference_in_changes_between_members_as_percent_of_their_mean_size": 66.7}, "rev-vdW-DF2 against r²SCAN+rVV10": {"on_each_member's_sign": {"agree": 3, "disagree": 0}, "on_each_pair's_order": {"agree": 3, "disagree": 0}, "mean_difference": -0.05, "mean_absolute_difference_as_percent_of_the_mean_size": 6.6, "mean_absolute_difference_in_changes_between_members_as_percent_of_their_mean_size": 23.3}, "RPBE against r²SCAN+rVV10": {"on_each_member's_sign": {"agree": 3, "disagree": 0}, "on_each_pair's_order": {"agree": 2, "disagree": 1}, "mean_difference": 0.173, "mean_absolute_difference_as_percent_of_the_mean_size": 52.2, "mean_absolute_difference_in_changes_between_members_as_percent_of_their_mean_size": 263.3}}}, {"quantity": "the reaction energy, in eV", "methods_and_checks": ["Plane-wave PAW DFT on slabs in the DFT code, with no zero-point terms. A learned potential proposed the structures, r²SCAN+rVV10 converged them, and any other method is a single point on those. This sort of step missed our check against measurements. Against 4 measured apparent activation energies, of silanes with silica's OH and of water with Al–CH₃, with zero-point terms added, r²SCAN+rVV10 was off by 0.27 eV on average (31% of their mean size), and too low in 2. On the same structures the error was 0.26 eV (30%) in HSE06-D3(BJ), 0.28 eV (33%) in rev-vdW-DF2, 0.48 eV (56%) in RPBE. Of 5 differences over 0.3 eV between those cases, r²SCAN+rVV10 had the right sign in 3, and was off by 0.45 eV (55%) on average. One reference was measured in supercritical CO₂, and one is our slope through two measured rates. No barrier of a metal precursor, or on a nitride, was checked. As a rough test of energies, one molecule's ligand exchanges in r²SCAN+rVV10 released this share of a whole cycle's measured heat, which includes the film's condensation: 72% for Al₂O₃. RPBE has no dispersion term, so can put a state that dispersion binds, as it does a large adsorbed molecule, far too high. The methods' agreement is therefore also counted without it."], "members": [{"member": "Mo", "note": "Its own record lists a doubt.", "r²SCAN+rVV10": 0.37, "HSE06-D3(BJ)": 0.56, "rev-vdW-DF2": 0.33, "RPBE": 0.36}, {"member": "Ta", "note": "Its own record lists a doubt. Its path starts with a bond already parted, so its barrier may be only a later part's.", "r²SCAN+rVV10": 0.39, "HSE06-D3(BJ)": 0.43, "rev-vdW-DF2": 0.31, "RPBE": -0.28, "ωB97M-V": 0.37}, {"member": "W", "r²SCAN+rVV10": 0.18, "HSE06-D3(BJ)": 0.32, "rev-vdW-DF2": 0.15, "RPBE": 0.16}], "agreement": {"margin": 0.03, "all methods but RPBE": {"on_each_member's_sign": {"agree": 3, "disagree": 0}, "on_each_pair's_order": {"agree": 2, "disagree": 0, "too_close_to_tell": 1}}, "all methods": {"on_each_member's_sign": {"agree": 2, "disagree": 1}, "on_each_pair's_order": {"agree": 1, "disagree": 1, "too_close_to_tell": 1}}, "HSE06-D3(BJ) against r²SCAN+rVV10": {"on_each_member's_sign": {"agree": 3, "disagree": 0}, "on_each_pair's_order": {"agree": 2, "disagree": 0, "too_close_to_tell": 1}, "mean_difference": 0.123, "mean_absolute_difference_as_percent_of_the_mean_size": 39.4, "mean_absolute_difference_in_changes_between_members_as_percent_of_their_mean_size": 71.4}, "rev-vdW-DF2 against r²SCAN+rVV10": {"on_each_member's_sign": {"agree": 3, "disagree": 0}, "on_each_pair's_order": {"agree": 2, "disagree": 0, "too_close_to_tell": 1}, "mean_difference": -0.05, "mean_absolute_difference_as_percent_of_the_mean_size": 16.0, "mean_absolute_difference_in_changes_between_members_as_percent_of_their_mean_size": 23.8}, "RPBE against r²SCAN+rVV10": {"on_each_member's_sign": {"agree": 2, "disagree": 1}, "on_each_pair's_order": {"agree": 1, "disagree": 1, "too_close_to_tell": 1}, "mean_difference": -0.233, "mean_absolute_difference_as_percent_of_the_mean_size": 74.5, "mean_absolute_difference_in_changes_between_members_as_percent_of_their_mean_size": 314.3}}}]}